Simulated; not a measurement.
{"formula": "Ti5FeCo6", "space_group": "Immm", "property": "orbital make-up of the electronic states", "method": {"name": "r²SCAN, with Löwdin's projections of the states", "program": "our DFT code", "known_error": "In our tests on 61 crystals, our DFT code and VASP agreed within 0.05 eV on a centre and 1 point on a share nine times in ten, but another choice of orbitals often changes a share by 10 to 60% of itself, and typically moves a centre by 0.1 eV, or by 0.3 for an early metal's d and 0.7 for a metal's p."}, "notes": ["Our DFT code projects the states on free atoms' orbitals, made orthogonal by Löwdin's method, and our own script averages over energy, so counts and shares are approximate.", "A shell's centre is the mean energy of the middle 80% of its filled states, over all its element's atoms, and its marks are the means around their 10% and 90% points. Its count includes its share of the bonds, so a formally empty shell has one too.", "Energies are from the Fermi level, and states are counted down to −12 eV, or −17 for Ti 3d. A shell may have gaps between its marks, so its centre is a mean and needn't be a level. Weight in a distant band can pull a mark far out, and the centre too.", "Densities of states are of both spins, and are converged to about 5%, except beside narrow peaks and in dips. Those at the Fermi level are averaged over about 0.1 eV, so beside a steep edge they take in its tail.", "The rest of the states lies in shells that aren't named, such as most elements' outer s, or in no orbital, as between the atoms. Most metals' empty p shells aren't projected on, so their neighbours' counts and shares take in part of that weight.", "The remaining notes are on the crystal's structure and ground state.", "r²SCAN puts the magnetic metals Cr, Fe and Co too low in energy beside many of their compounds, so one that has been made can seem unstable, most of all where that element is among its competing phases.", "r²SCAN can give a metal moments that are too large, or that the real one lacks, and can choose the wrong order."], "structure": {"cell": {"a": 4.191, "b": 5.924, "c": 12.58}, "sites": [["Ti", "2a", 0, 0, 0], ["Ti", "4i", 0, 0, 0.336], ["Ti", "4j", 0.5, 0, 0.1674], ["Fe", "2d", 0.5, 0, 0.5], ["Co", "4h", 0, 0.2482, 0.5], ["Co", "8l", 0, 0.2512, 0.1656]], "relaxed_in": "r²SCAN", "starting_structure": "a calculated one from the Alexandria database"}, "values": {"filled_shells": {"Ti 3d": {"electrons_per_atom": 3.0, "centre_eV": -2.44, "lower_mark_eV": -4.4, "upper_mark_eV": -0.6}, "Fe 3d": {"electrons_per_atom": 6.5, "centre_eV": -3.75, "lower_mark_eV": -5.1, "upper_mark_eV": -1.7}, "Co 3d": {"electrons_per_atom": 7.8, "centre_eV": -2.73, "lower_mark_eV": -4.2, "upper_mark_eV": -1.5}}, "states_at_the_fermi_level_per_eV_per_atom": 0.49, "mean_states_per_eV_per_atom_in_ranges_from_the_fermi_level": {"−1.5 to 0 eV": 0.6, "−0.3 to 0 eV": 0.44, "0 to 0.3 eV": 0.64, "0 to 1.5 eV": 1.34}, "shares_at_the_fermi_level_percent": {"Ti 3d": 59, "Co 3d": 18, "Fe 3d": 5, "the rest": 18}, "states_at_the_fermi_level_per_eV_per_atom_of_its_element": {"Ti 3d": 0.7, "Fe 3d": 0.3, "Co 3d": 0.18}}, "ground_state": {"method": "r²SCAN", "program": "our DFT code", "energy_above_hull_meV_per_atom": 14, "magnetic_order": "ferromagnetic"}, "notes_on_the_results": {"notes": ["Within 1.5 eV of the Fermi level the density of states, per eV and atom and averaged over about 0.1 eV, is highest (2.42) at +1.25 eV. Within 1.5 eV of the Fermi level it is lowest (0.36) at −0.55 eV."]}, "run_times": {"this_property": ["Our DFT code, r²SCAN single point with density of states (12 atoms, 9×9×9 k-mesh, 17×17×17 k-mesh for the density of states, spin-polarised): 3.3 min on 16 vCPUs (AMD EPYC)."]}}